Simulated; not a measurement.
{"formula": "BiScO4", "space_group": "Cmmm", "property": "orbital make-up of the electronic states", "method": {"name": "r²SCAN, with Löwdin's projections of the states", "program": "our DFT code", "known_error": "In our tests on 61 crystals, our DFT code and VASP agreed within 0.05 eV on a centre and 1 point on a share nine times in ten, but another choice of orbitals often changes a share by 10 to 60% of itself, and typically moves a centre by 0.1 eV, or by 0.3 for an early metal's d and 0.7 for a metal's p."}, "notes": ["Our DFT code projects the states on free atoms' orbitals, made orthogonal by Löwdin's method, and our own script averages over energy, so counts and shares are approximate.", "A shell's centre is the mean energy of the middle 80% of its filled states, over all its element's atoms, and its marks are the means around their 10% and 90% points. Its count includes its share of the bonds, so a formally empty shell has one too.", "What a shell has below the lowest energy that is counted, as in the 2s bands of N, O and F, is left out, so its count can be short.", "Energies are from the valence-band top, and states are counted down to −12 eV, or −17 for Bi 6s. A shell may have gaps between its marks, so its centre is a mean and needn't be a level. Weight in a distant band can pull a mark far out, and the centre too.", "The shares of the highest filled and the lowest empty state are means over any states that are degenerate with them. Those within 0.3 eV can differ, since a flatter band nearby can outweigh that state.", "The rest of the states lies in shells that aren't named, such as most elements' outer s, or in no orbital, as between the atoms. Most metals' empty p shells aren't projected on, so their neighbours' counts and shares take in part of that weight.", "The d shell of Sc is wide enough to take in part of the neighbours' states, so its weight in the filled states can be too high.", "These states are calculated without spin–orbit coupling, which would split Bi 6p.", "The remaining notes are on the crystal's structure and ground state.", "The ground state's two gaps alone don't show whether spin–orbit coupling has inverted the bands."], "structure": {"cell": {"a": 6.735, "b": 6.992, "c": 3.282}, "sites": [["Bi", "2a", 0, 0, 0], ["Sc", "2c", 0.5, 0, 0.5], ["O", "4g", 0.3059, 0, 0], ["O", "4j", 0, 0.1952, 0.5]], "relaxed_in": "r²SCAN", "starting_structure": "a calculated one from the Alexandria database"}, "values": {"filled_shells": {"Bi 6s": {"electrons_per_atom": 1.0, "centre_eV": -8.91, "lower_mark_eV": -9.6, "upper_mark_eV": -8.0}, "Bi 6p": {"electrons_per_atom": 1.1, "centre_eV": -4.18, "lower_mark_eV": -5.0, "upper_mark_eV": -2.7}, "Sc 3d": {"electrons_per_atom": 1.1, "centre_eV": -2.55, "lower_mark_eV": -4.8, "upper_mark_eV": -1.2}, "O 2p": {"electrons_per_atom": 5.0, "centre_eV": -2.13, "lower_mark_eV": -4.8, "upper_mark_eV": -0.7}}, "shares_within_0.3_eV_of_the_valence_band_top_percent": {"O 2p": 98, "the rest": 1}, "shares_within_0.3_eV_of_the_conduction_band_bottom_percent": {"O 2p": 40, "Bi 6s": 29, "Sc 3d": 13, "the rest": 18}, "shares_of_the_highest_filled_state_percent": {"O 2p": 99}, "shares_of_the_lowest_empty_state_percent": {"O 2p": 35, "Bi 6s": 30, "Sc 3d": 13, "the rest": 21}}, "ground_state": {"method": "r²SCAN", "program": "our DFT code", "energy_above_hull_meV_per_atom": 22, "magnetic_order": "none"}, "notes_on_the_results": {"notes": ["The remaining notes are on the crystal's structure and ground state.", "At its size, the gap in r²SCAN is typically 20 to 40% too narrow, by our tests, and can be under half the real one."]}, "run_times": {"this_property": ["Our DFT code, r²SCAN single point with density of states (6 atoms, 324 k-points, 2,448-point k-mesh for the density of states): 21 s on 4 vCPUs (AMD EPYC)."]}}